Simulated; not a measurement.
{"formula": "LiSr3RhO6", "space_group": "R-3c", "property": "band gap", "method": {"name": "HSE06, without phonons or spin–orbit coupling", "program": "dft", "known_error": "In our one test on a magnet of a 4d or 5d metal HSE06's gap was about 2 eV wider than the measured one, and in 44 magnetic insulators of 3d metals it missed by 0.7 eV on average."}, "notes": ["The least direct gap is taken within one spin.", "HSE06's band edges were sought on its k-mesh, at points where the ground state's bands lie at or near their edges, and where its own levels pointed to a narrower gap. So a place that symmetry doesn't fix is usually taken from those bands, and is only rough.", "Coordinates of k are in the reciprocal axes of the conventional cell.", "The remaining notes are on the crystal's structure and ground state.", "Without a U, r²SCAN can turn an insulating oxide or halide with moments into a metal.", "r²SCAN can give a metal moments that are too large, or that the real one lacks, and can choose the wrong order."], "caution": "Some of these results are doubtful; see the notes after them.", "values": {"band_gap_eV": 1.2, "gap_type": "indirect", "valence_top_at": "near k = (0.2, 0.16, 0.51)", "conduction_bottom_at": "zone-boundary point k = (0.5, 0.5, 0)", "least_direct_gap_eV": 1.28, "least_direct_gap_at": "near k = (0.33, 0.33, 0)"}, "structure": {"cell": {"a": 9.609, "c": 11.08}, "sites": [["Li", "6a", 0, 0, 0.25], ["Sr", "18e", 0.3608, 0, 0.25], ["Rh", "6b", 0, 0, 0], ["O", "36f", 0.0215, 0.1745, 0.3942]], "relaxed_in": "r²SCAN", "starting_structure": "a guess, made by putting other elements into another crystal's structure, and relaxing or resizing it with learned potentials"}, "ground_state": {"method": "r²SCAN", "program": "dft", "energy_above_hull_meV_per_atom": 0, "band_gap_eV": 0.0, "magnetic_order": "ferromagnetic"}, "notes_on_the_results": {"notes": ["Both edges belong to the minority spin.", "HSE06 can hold up moments and open a false gap in a compound of a 4d or 5d metal that is really a metal, as many ruthenates and molybdates are.", "The structure was relaxed as a metal's, since r²SCAN leaves it no gap.", "The remaining notes are on the crystal's structure and ground state.", "The gap depends on the magnetic order: on the k-points of the final runs in r²SCAN, an order with opposed spins at +8.0 meV per Rh has a gap of about 0.3 eV, where the given order has none.", "A distortion to a lower symmetry strains the crystal by up to 1.3% and shifts atoms by up to 0.07 Å, which is averaged out in the structure that is given.", "The ground state leaves out spin–orbit coupling, which is strong on Rh, and can change or remove the moments, and with them the order and any gap."]}, "run_times": {"this_property": ["HSE06 single point with band energies (22 atoms, 54 k-points, bands at 11 k-points, spin-polarised): 4.3 min on 16 vCPUs (Intel Xeon)."]}}